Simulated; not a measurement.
{"formula": "Cs2HgZn2Se4", "space_group": "C2/m", "property": "Bader charges", "method": {"name": "r²SCAN+rVV10, with Bader's analysis of the density", "program": "our DFT code", "known_error": "In our tests on over 100 crystals, our DFT code's and VASP's mean charges of an element differed by 0.01 e in the median, and by about 0.3 e at most, in perchlorates, where our DFT code's match a calculation with all the electrons."}, "notes": ["Sites are numbered by element in the order of the structure's list, and are given only where an element's atoms differ by 0.05 e or more.", "A Bader charge is not an oxidation state: in a salt it's usually smaller, and in an alloy it also counts how the atoms share the space.", "Our own script averages the atoms' charges, and gives any maximum of the density on a bond between two like atoms of a non-metal or metalloid to those atoms.", "The values leave out spin–orbit coupling.", "The remaining notes are on the crystal's structure and ground state.", "The gap in r²SCAN+rVV10 is typically 20 to 30% too narrow, by our tests."], "values": {"mean_charges_e": {"Cs": 0.78, "Hg": 0.49, "Zn": 0.8, "Se": -0.91}, "charges_of_unlike_sites_e": {"Se1": -1.01, "Se2": -0.82}, "mean_basin_volumes_Å3": {"Cs": 36.7, "Hg": 23.7, "Zn": 14.4, "Se": 33.8}}, "structure": {"cell": {"a": 16.893, "b": 4.069, "c": 8.004, "beta": 108.31}, "sites": [["Cs", "4i", 0.1252, 0, 0.5277], ["Hg", "2a", 0, 0, 0], ["Zn", "4i", 0.3253, 0, 0.0149], ["Se", "4i", 0.2149, 0, 0.172], ["Se", "4i", 0.4692, 0, 0.2075]], "relaxed_in": "r²SCAN+rVV10", "starting_structure": "a calculated one from the Alexandria database"}, "ground_state": {"method": "r²SCAN+rVV10", "program": "our DFT code", "energy_above_hull_meV_per_atom": 51, "magnetic_order": "none"}, "run_times": {"this_property": ["Our DFT code, r²SCAN+rVV10 single point with Bader charges (9 atoms, 160 k-points): 66 s on 4 vCPUs (Intel Xeon)."]}}